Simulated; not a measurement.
{"what": "The least recoil energy that knocks HfBr₂ off a surface, as in sputtering and in the ion step of plasma atomic layer etching", "surface": "a rearranged form of bare monoclinic HfO₂(001), then modified (O replaced by 2 Br: 3 in the cell, or 2.8 per nm²)", "kick": "It's given to the group HfBr₂, led by its Hf, with ligands that it shared with its neighbours, along the outward normal. All its atoms get the same velocity, whereas a real collision usually hits one. Of a recoil of the Hf alone, only 53% would be the motion of the group as a whole, so its threshold could be quite different.", "series": "Other records change the material, its ending, the modifier, its coverage, the kicked atoms or the angle.", "method": "Born–Oppenheimer molecular dynamics in plane-wave PAW DFT, with r²SCAN in VASP, a cutoff of 400 eV and no dipole correction. It has Γ alone, Gaussian smearing of 0.08 eV, whose free energy it follows, and the PAW files Br, Hf_pv and O.", "search": "The kicked atoms are given one common velocity, and the rest start still, at 0 K. Velocity Verlet moves them on VASP's forces, with no thermostat and a time step that keeps each move under about 0.1 Å. As bonds stretch, the electrons are solved again from spin-polarised starts, and a lower state is taken. A trial near the threshold then goes back to about where that state became the lower. The energy that it still gains is added to the outward motion of the kicked atoms and their ligands. A trial ends once the leading atom has turned back, or has come clear, with whatever it carries, by 2.5 Å more than the covalent radii's sum and at least 4 Å, or by 0.8 Å less once it's over the whole slab and pulled by under 0.2 eV/Å. One that does neither in 1.6 ps or 700 steps, or that nears the slab's next image, counts as not leaving. One that is clear counts as leaving if it has energy to spare. That is its kinetic energy along the normal, less the binding that remains and the numerical drift of the total energy, of which a hot molecule, or one with atoms that weren't kicked, is charged only its rise's share. The binding comes from the slab and the fragment calculated apart, each neutral and as it stands. Kicks are tried until one that takes it off and one that doesn't lie within 6%. That assumes that a stronger kick never does less, which can fail where the atom runs into others or can take them with it. Where that seemed likely, a weaker kick was tried too.", "limits": "This is one site and one direction, and counts only the first flight. What leaves is taken to be neutral, and the electrons stay in their lowest state that was found. Their total spin is free to change, which a real flight may be too quick for, and would then cost more. There are no vibrations, which would spread the threshold, and no spin–orbit coupling, which would lower it for a heavy open-shell atom. It isn't the ion energy at which sputtering begins, since an ion passes on only part of its energy, and that has to be turned outwards.", "check_against_measurements": "Three thresholds in r²SCAN were checked against electron-beam damage. A threshold's largest part is the energy to free an atom, which was checked by 24 elements' cohesive energies, without zero-point or spin–orbit terms. In r²SCAN those are a mean of 0.36 eV (6%) off, and the differences between elements 0.51 eV (25%), of which 94% have the right sign. The three thresholds meet the marks that were set beforehand, and those differences miss theirs, of 20%. Neither check has a surface of this sort, so it's unchecked.", "slab": "Hf₃₂Br₆O₆₁, over 106 Å². The slab was cut from the bulk crystal, with 4 trilayers, of which the lowest is held. Its back is bare and relaxed. All that, and any count in its name, describes the surface as it was first made. A further search with nothing added, on learned potentials and then in DFT, found a rearranged form, which is the start here. Its energy against the first, in eV a cell, is -0.35 in r²SCAN+rVV10, -0.07 in RPBE and -0.15 in rev-vdW-DF2. Back bonds broken: 2 Hf–O. New ones: 2 Hf–O. A real surface needn't have this form. The modified layer is the lowest, in r²SCAN+rVV10 in our DFT code, of those that learned potentials proposed after 6,020 trial structures. A plasma leaves a layer that is less ordered, and often thicker. Its lattice is r²SCAN+rVV10's, from our DFT code. Its free atoms were relaxed in r²SCAN in VASP, to a largest force of 0.03 eV/Å.", "threshold_in_r²SCAN": {"eV": 11.5, "between_eV": [11.16, 11.77], "found": "as the middle of those two kicks, to within 2.7%", "the_Hf_leaves_just_above_it_as": "HfBr₂O"}, "the_kicked_atoms": {"about": "In r²SCAN, before the kick. Bonds are judged by distance, up to 1.25 times the covalent radii's sum, but none is counted between a compound's cations, and only one for an H on a non-metal. Bader's charges scatter by about 0.1 e between like atoms.", "kicked_mass_Da": 338.3, "depth_of_the_Hf_under_the_highest_atom_Å": 2.47, "bonds_to_the_rest_Å": {"Hf–O": [1.88, 2.04, 2.05], "Br–Hf": [2.96, 3.04]}, "bonds_within_the_group_Å": {"Hf–Br": [2.51, 2.73]}, "Bader_charges_e": {"the_kicked_Hf": 2.44, "the_whole_group": 1.18, "mean_of_the_atoms_that_hold_it": {"Hf": 2.55, "O": -1.26}}, "the_slab's_gap_on_these_k_points_eV": 3.97}, "frozen_removal_energy": {"about": "The energy to take the kicked atoms far away with every atom frozen, theirs and the slab's, as single points on the r²SCAN structure. The slab and the free atoms are each neutral, and each the lowest that a few starting spins led to. The other methods start from r²SCAN's electronic states, and only rVV10 has long-range dispersion. Nothing relaxes, so it's more than a desorption energy.", "eV": {"r²SCAN": 14.81, "r²SCAN+rVV10": 15.4, "PBEsol": 14.83, "RPBE": 12.54, "HSE06": 14.61}, "the_methods": "agree that it costs energy", "spread_eV": 2.86, "spread_%_of_r²SCAN's": 19.3, "moments_in_r²SCAN_μB": {"free HfBr₂": 0, "the slab that is left": 2.0}}, "trials_in_r²SCAN": [{"kick_eV": 11.16, "outcome": "the Hf turned back", "after_fs": 329, "steps_calculated": 111, "highest_rise_of_the_group's_centre_Å": 2.9, "drift_of_the_total_energy_%_of_the_kick": 2.9}, {"kick_eV": 11.77, "outcome": "HfBr₂O leaves", "after_fs": 413, "steps_calculated": 139, "highest_rise_of_the_group's_centre_Å": 4.19, "binding_that_remains_eV": 0.04, "spare_eV": 0.31, "drift_of_the_total_energy_%_of_the_kick": 3.7}, {"kick_eV": 12.62, "outcome": "HfBr₂O leaves", "after_fs": 320, "steps_calculated": 108, "highest_rise_of_the_group's_centre_Å": 4.45, "binding_that_remains_eV": 0.13, "spare_eV": 1.4, "drift_of_the_total_energy_%_of_the_kick": 3.0}, {"kick_eV": 21.03, "outcome": "HfBr₂O leaves", "after_fs": 153, "steps_calculated": 59, "highest_rise_of_the_group's_centre_Å": 4.1, "kinetic_energy_along_the_normal_eV": 10.55, "binding_that_remains_eV": 0.26, "spare_eV": 10.07, "drift_of_the_total_energy_%_of_the_kick": 1.3}], "the_slowest_flight_that_left": {"about": "In r²SCAN, after the kick of 11.77 eV. The rise, the kinetic energy and the pull are along the normal, for the centre of mass of the kicked atoms with any ligands that hung on them, less any that have broken away. Their moment is that within the PAW spheres, which hold only part of it.", "columns": ["fs", "rise_Å", "kinetic_energy_eV", "the_cell's_potential_energy_eV", "pull_back_eV_per_Å", "moment_μB"], "rows": [[20.04, 0.51, 10.17, 1.36, 5.13, 0.0], [44.04, 1.04, 7.16, 3.76, 5.79, 0.0], [71.04, 1.53, 4.71, 5.33, 3.55, 0.0], [104.04, 2.02, 3.19, 6.47, 3.57, 0.0], [146.04, 2.52, 1.86, 7.73, 2.4, 0.0], [203.04, 3.01, 0.89, 7.84, 0.32, 0.0], [284.03, 3.5, 0.55, 7.78, 0.58, 0.0], [380.03, 4.02, 0.53, 8.56, -1.27, 0.0]], "hardest_pull_eV_per_Å": 5.8, "at_a_rise_of_Å": 0.98, "as_HfBr₂O_comes_clear": {"angle_from_the_normal_deg": 52, "kinetic_energy_of_its_sideways_motion_eV": 0.8, "kinetic_energy_of_its_rotation_and_vibration_eV": 0.9, "kinetic_energy_of_the_slab_eV": 1.61, "largest_move_of_an_atom_of_the_slab_Å": 1.0}}, "tests_of_the_method": {"The frozen removal energy in r²SCAN on a shifted 2×2 mesh": {"eV": 14.9, "difference_eV": 0.09, "difference_%": 0.6}}, "structure": {"about": "In Å, with atoms counted from 0.", "cell": [[10.179, 0.0, 0.0], [0.0, 10.368, 0.0], [0.0, 0.0, 26.6]], "symbols": ["O", "O", "O", "O", "O", "O", "O", "O", "Hf", "Hf", "Hf", "Hf", "Hf", "Hf", "Hf", "Hf", "O", "O", "O", "O", "O", "O", "O", "O", "O", "O", "O", "O", "O", "O", "O", "O", "Hf", "Hf", "Hf", "Hf", "Hf", "Hf", "Hf", "Hf", "O", "O", "O", "O", "O", "O", "O", "O", "O", "O", "O", "O", "O", "O", "O", "O", "Hf", "Hf", "Hf", "Hf", "Hf", "Hf", "Hf", "Hf", "O", "O", "O", "O", "O", "O", "O", "O", "O", "O", "O", "O", "O", "O", "O", "O", "Hf", "Hf", "Hf", "Hf", "Hf", "Hf", "Hf", "Hf", "O", "O", "O", "O", "O", "Br", "Br", "Br", "Br", "Br", "Br"], "positions": [[4.043, 3.686, 2.0], [4.043, 8.87, 2.0], [9.132, 3.686, 2.0], [9.132, 8.87, 2.0], [1.29, 1.035, 2.263], [1.29, 6.219, 2.263], [6.38, 1.035, 2.263], [6.38, 6.219, 2.263], [2.806, 4.949, 2.895], [2.806, 10.134, 2.895], [7.896, 4.949, 2.895], [7.896, 10.134, 2.895], [0.106, 2.399, 3.099], [0.106, 7.583, 3.099], [5.196, 2.399, 3.099], [5.196, 7.583, 3.099], [1.55, 3.67, 3.667], [1.55, 8.854, 3.667], [6.64, 3.67, 3.667], [6.64, 8.854, 3.667], [3.633, 1.3, 3.998], [3.633, 6.484, 3.998], [8.723, 1.3, 3.998], [8.723, 6.484, 3.998], [3.922, 3.971, 4.576], [3.926, 9.167, 4.573], [9.011, 3.979, 4.549], [9.01, 9.17, 4.592], [0.851, 1.623, 5.015], [0.849, 6.813, 5.011], [5.947, 1.614, 5.003], [5.956, 6.789, 4.993], [2.473, 2.812, 5.455], [2.47, 7.996, 5.441], [7.565, 2.814, 5.446], [7.57, 7.991, 5.459], [4.754, 0.226, 5.819], [4.757, 5.406, 5.817], [9.842, 0.233, 5.846], [9.823, 5.398, 5.804], [1.257, 4.21, 6.24], [1.273, 9.409, 6.248], [6.312, 4.143, 6.296], [6.349, 9.393, 6.245], [3.181, 1.293, 6.751], [3.168, 6.475, 6.702], [8.247, 1.297, 6.759], [8.263, 6.449, 6.703], [3.569, 3.811, 7.15], [3.61, 9.018, 7.132], [8.707, 3.829, 7.077], [8.704, 8.967, 7.177], [0.414, 0.94, 7.714], [0.397, 6.103, 7.708], [5.531, 0.976, 7.713], [5.507, 6.156, 7.639], [2.04, 4.953, 8.04], [2.065, 10.159, 8.047], [7.2, 4.973, 8.063], [7.18, 10.101, 8.074], [4.329, 2.394, 8.48], [4.328, 7.561, 8.408], [9.255, 2.383, 8.501], [9.399, 7.5, 8.54], [0.789, 3.532, 8.848], [0.936, 8.668, 8.827], [5.703, 3.822, 8.969], [6.005, 8.652, 8.82], [2.818, 1.271, 9.443], [2.787, 6.49, 9.303], [7.913, 1.079, 9.429], [7.741, 6.549, 9.272], [3.082, 3.965, 9.766], [3.295, 9.149, 9.748], [8.091, 3.763, 9.565], [8.371, 9.002, 9.782], [5.197, 1.744, 10.349], [5.069, 6.85, 10.397], [-0.04, 1.618, 10.346], [0.034, 6.897, 10.521], [1.577, 2.698, 10.532], [1.677, 8.126, 10.689], [6.494, 3.231, 10.765], [6.799, 7.878, 10.628], [4.216, 0.102, 11.007], [3.765, 5.47, 10.958], [9.036, 0.09, 11.018], [10.435, 5.726, 12.174], [0.762, 3.957, 11.782], [5.126, 4.283, 11.684], [5.861, 9.551, 11.215], [2.184, 6.352, 11.866], [10.762, -0.771, 11.341], [8.215, 8.7, 12.929], [3.292, -1.488, 12.93], [2.989, 1.889, 12.686], [10.548, 6.141, 14.643], [7.717, 5.479, 12.249], [7.775, 1.825, 12.702]], "held_atoms": [0, 1, 2, 3, 4, 5, 6, 7, 8, 9, 10, 11, 12, 13, 14, 15, 16, 17, 18, 19, 20, 21, 22, 23], "kicked_atoms": [87, 96, 97], "direction_of_the_kick": [0, 0, 1], "moves_of_over_0.2_Å_by_the_end_of_the_trial_at_11.77_eV": {"Hf 33": [-0.14, 0.15, 0.05], "Hf 34": [-0.17, 0.24, 0.11], "Hf 35": [-0.15, 0.23, 0.12], "Hf 36": [-0.15, 0.15, 0.01], "Hf 37": [-0.14, 0.18, -0.02], "Hf 38": [-0.22, 0.2, 0.01], "Hf 39": [-0.19, 0.22, -0.03], "O 41": [-0.21, 0.15, -0.06], "O 42": [-0.1, 0.25, 0.04], "O 43": [-0.17, 0.17, 0.09], "O 44": [-0.14, 0.17, 0.0], "O 45": [-0.06, 0.19, -0.09], "O 46": [-0.15, 0.22, 0.07], "O 47": [-0.12, 0.23, 0.08], "O 49": [-0.16, 0.22, 0.05], "O 50": [-0.15, 0.21, 0.16], "O 51": [-0.18, 0.28, 0.1], "O 52": [-0.17, 0.3, -0.01], "O 53": [-0.03, 0.22, -0.1], "O 54": [-0.08, 0.22, -0.05], "O 55": [-0.09, 0.18, 0.03], "Hf 56": [-0.22, 0.08, -0.08], "Hf 57": [-0.24, 0.21, -0.14], "Hf 58": [-0.14, 0.23, 0.11], "Hf 59": [-0.18, 0.2, 0.09], "Hf 61": [-0.13, 0.16, 0.02], "Hf 62": [-0.2, 0.16, 0.06], "O 64": [-0.21, 0.23, 0.09], "O 65": [-0.05, 0.23, 0.06], "O 67": [-0.15, 0.21, 0.11], "O 70": [-0.2, 0.25, 0.09], "O 73": [-0.02, -0.11, 0.28], "O 74": [-0.1, 0.11, 0.22], "O 75": [-0.12, 0.14, 0.13], "O 79": [0.05, 0.02, -0.24], "Hf 80": [-0.04, -0.08, -0.25], "Hf 81": [-0.09, -0.18, 0.17], "Hf 84": [-0.02, -0.11, 0.19], "Hf 87": [1.5, -1.0, 4.61], "O 88": [0.6, 0.73, 3.35], "O 89": [0.2, 0.09, -0.06], "O 90": [0.0, 0.06, 0.23], "O 91": [0.39, 0.13, 0.02], "O 92": [-0.18, -0.2, 0.36], "Br 93": [-0.33, -0.94, 0.06], "Br 94": [-0.13, 0.61, 0.42], "Br 95": [-0.51, 0.47, -0.05], "Br 96": [3.9, -2.28, 2.06], "Br 97": [1.92, -0.48, 5.37], "Br 98": [-0.11, -0.24, 0.24]}}, "run_times": ["r²SCAN relaxation in VASP (99 atoms): 1,145 s on 16 vCPUs (AMD EPYC).", "single point in VASP (r²SCAN), 7 runs (95 to 99 atoms): 289 to 1,773 s each on 16 vCPUs (AMD EPYC, Intel Xeon).", "single points of a free atom or molecule in VASP, in several spin states (r²SCAN), 4 runs (3 to 4 atoms): 143 to 489 s each on 16 vCPUs (AMD EPYC, Intel Xeon).", "a leg of a r²SCAN trajectory in VASP, 10 runs (99 atoms): 3,073 to 4,923 s each on 16 vCPUs (AMD EPYC, Intel Xeon).", "single points in VASP (r²SCAN, r²SCAN+rVV10, PBEsol, RPBE), 2 runs (96 to 99 atoms): 288 to 1,134 s each on 16 vCPUs (AMD EPYC, Intel Xeon).", "single points of a free atom or molecule in VASP, in several spin states (r²SCAN, r²SCAN+rVV10, PBEsol, RPBE) (3 atoms): 1,477 s on 16 vCPUs (Intel Xeon).", "r²SCAN single point in VASP, with Bader's charges by critic2 (99 atoms): 303 s on 16 vCPUs (AMD EPYC).", "single points in VASP (r²SCAN, HSE06), 2 runs (96 to 99 atoms): 1,610 to 3,059 s each on 16 vCPUs (AMD EPYC).", "single points of a free atom or molecule in VASP, in several spin states (r²SCAN, HSE06) (3 atoms): 747 s on 16 vCPUs (AMD EPYC)."]}